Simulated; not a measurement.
{"formula": "CsMgPuTe3", "space_group": "Cmcm", "property": "band gap", "method": {"name": "HSE06, without phonons or spin–orbit coupling", "program": "dft", "known_error": "We have no test on such magnets, and in our tests on four magnetic dioxides of actinides HSE06 missed the measured gap by 0.3 eV on average."}, "notes": ["The least direct gap is taken within one spin.", "Spin–orbit coupling, which is left out, splits a partly filled f shell, and may change this gap markedly.", "Coordinates of k are in the reciprocal axes of the conventional cell.", "The remaining notes are on the crystal's structure and ground state.", "A partly filled 5f shell has several states in r²SCAN, and a calculation can end in one that is up to 0.1 eV per atom above the lowest, with another gap and another ranking of the magnetic orders.", "r²SCAN+rVV10 can choose the wrong magnetic order, or give one to a crystal that really has none."], "caution": "The crystal's structure or ground state is in some doubt; see the notes after the results.", "values": {"band_gap_eV": 1.66, "gap_type": "indirect", "valence_top_at": "Γ", "conduction_bottom_at": "zone-boundary point k = (0.5, 0.5, 0)", "least_direct_gap_eV": 1.79, "least_direct_gap_at": "Γ", "band_gap_with_spin_orbit_eV": null}, "structure": {"cell": {"a": 4.594, "b": 16.567, "c": 12.078}, "sites": [["Cs", "4c", 0, 0.256, 0.25], ["Mg", "4c", 0, 0.5394, 0.25], ["Pu", "4a", 0, 0, 0], ["Te", "4c", 0, 0.9396, 0.25], ["Te", "8f", 0, 0.375, 0.5541]], "relaxed_in": "r²SCAN+rVV10", "starting_structure": "a calculated one from the Open Quantum Materials Database"}, "ground_state": {"method": "r²SCAN+rVV10", "program": "dft", "energy_above_hull_meV_per_atom": 0, "band_gap_eV": 0.48, "band_gap_with_spin_orbit_eV": 0.4, "magnetic_order": "ferromagnetic", "kind_of_order_is_decided_in_this_method": false}, "notes_on_the_results": {"notes": ["Both edges belong to the majority spin.", "HSE06 was started in more than one way, since it can stay in whichever state of an open shell it begins with.", "The run that is given began from a filling of the orbitals that a search in PBEsol+U had found, with a U on the d or f orbitals in its semilocal first stage alone.", "It ends 0.7 meV per atom below the state that HSE06 reaches from r²SCAN+rVV10's moments alone, on the same structure.", "Another state of the electrons lies only 0.7 meV per atom above this one in HSE06, and has a gap of about 1.8 eV, so the result hangs on a very small difference in energy.", "HSE06 with spin–orbit coupling isn't set up here for magnets. The change that the coupling makes in r²SCAN+rVV10 would leave a gap of 1.58 eV, but what it does to this partly filled shell there needn't hold in HSE06.", "The remaining notes are on the crystal's structure and ground state.", "The ground state's moments on plutonium are the spins alone, without the orbital moments that spin–orbit coupling brings. The real moments on plutonium, and their order, may be quite different, or they may vanish.", "The gap depends on the magnetic order: on the k-points of the final runs in r²SCAN+rVV10, an order with opposed spins at +2.6 meV per Pu has a gap about 0.4 eV wider than the given order's.", "The magnetic order is undecided, since the states that were compared may fill their orbitals differently."]}, "run_times": {"this_property": ["HSE06 single point with band energies, 2 runs (12 atoms, 20 k-points, bands at 7 k-points, spin-polarised): 15 to 28 min each on 16 vCPUs (Intel Xeon).", "PBEsol+U single point, 2 runs (12 atoms, 10 k-points, spin-polarised): 29 to 65 s each on 4 vCPUs (Intel Xeon).", "PBEsol+U search for the lowest filling of the orbitals (12 atoms, 10 k-points, spin-polarised, light settings): 2.8 min on 4 vCPUs (Intel Xeon).", "Together these used 12 vCPU-hours."]}}